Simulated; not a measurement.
{"material": "amorphous Ta₈₅W₁₅ oxide", "nominal_atomic_percent": {"O": 72.03, "Ta": 23.78, "W": 4.2}, "how_its_cells_were_made": "The learned potential PET-MAD-S 1.6 cooled 6 melts of about 101 atoms (starting temperature 4100 to 4400 K) at 90 to 97 K/ps, with its pressure corrected to DFT's, to 45% of their starting temperature, and then to 300 K in a few ps. VASP, in r²SCAN+rVV10 without spin, then relaxed each glass's atoms and volume at 0 K. Springs kept the hot anions from pairing. So fast a quench leaves more disorder than a real glass has, and the composition may really crystallise or unmix.", "cell": "Number 6 of 6. One cell's values scatter about the glass's.", "atoms_in_the_cell": {"O": 72, "Ta": 24, "W": 4}, "structure": {"method": "A learned potential's quench, last relaxed in r²SCAN+rVV10 by our DFT code.", "cubic_cell_side_angstrom": 11.482, "positions_angstrom": {"O": [[9.52, 7.87, 8.03], [1.45, 5.93, 4.74], [2.46, 9.7, 5.64], [7.81, 4.02, 0.19], [6.93, 10.7, 5.08], [2.89, 4.59, 0.87], [5.08, 6.27, 6.11], [5.88, 1.49, 3.99], [4.41, 5.06, 3.71], [7.31, 7.93, 4.07], [5.53, 2.24, 9.04], [8.07, 8.67, 9.96], [8.93, 1.12, 6.07], [9.89, 2.35, 11.3], [8.02, 3.47, 6.69], [11.03, 4.1, 5.09], [7.34, 5.33, 4.73], [1.21, 10.05, 8.21], [3.36, 7.54, 4.25], [3.8, 8.68, 7.72], [9.67, 6.4, 5.1], [7.93, 5.69, 2.24], [10.43, 10.28, 6.69], [0.38, 5.23, 7.51], [6.84, 5.9, 10.07], [1.53, 6.67, 10.97], [11.07, 2.28, 7.12], [9.47, 9.88, 4.41], [11.22, 0.13, 0.06], [10.31, 3.53, 8.96], [8.87, 0.89, 8.74], [3.59, 6.42, 9.43], [2.16, 3.08, 7.43], [0.67, 4.02, 2.37], [0.75, 7.58, 8.8], [9.25, 5.96, 9.87], [2.92, 3.78, 5.06], [9.73, 7.65, 2.82], [0.75, 1.81, 4.46], [2.72, 8.89, 1.84], [3.65, 1.45, 4.88], [9.24, 3.56, 3.23], [10.39, 10.1, 9.42], [0.86, 1.23, 9.33], [11.29, 8.93, 1.07], [6.26, 7.64, 8.43], [9.55, 10.74, 1.97], [10.8, 4.87, 0.22], [7.97, 10.19, 7.58], [8.62, 11.37, 11.16], [5.53, 4.83, 8.12], [7.86, 6.02, 7.44], [5.5, 3.49, 5.69], [8.13, 1.79, 1.63], [3.51, 11.36, 9.06], [4.64, 11.17, 6.6], [2.05, 0.54, 6.73], [6.02, 3.54, 2.61], [3.56, 2.47, 2.41], [6.43, 10.98, 9.74], [4.71, 1.28, 0.09], [1.32, 4.38, 9.78], [1.08, 6.71, 1.92], [4.98, 3.83, 11.13], [2.81, 6.08, 7.12], [7.95, 3.41, 9.27], [0.15, 7.78, 6.2], [2.27, 2.24, 11.36], [4.19, 10.36, 3.67], [0.75, 9.5, 3.57], [10.69, 1.55, 2.32], [1.72, 9.71, 10.81]], "Ta": [[2.97, 10.43, 7.36], [5.24, 11.43, 4.82], [7.74, 3.71, 2.07], [4.65, 3.07, 4.04], [6.71, 4.79, 6.38], [2.67, 9.2, 3.83], [1.45, 8.31, 0.62], [0.51, 10.94, 10.02], [0.72, 2.93, 8.58], [4.58, 6.99, 7.91], [11.12, 8.82, 7.64], [6.24, 4.15, 9.74], [8.71, 10.78, 5.93], [1.1, 5.24, 0.86], [1.75, 6.06, 8.86], [11.41, 5.85, 5.78], [3.38, 5.79, 5.08], [9.2, 2.34, 7.67], [11.09, 3.03, 3.48], [5.02, 0.69, 9.83], [9.46, 4.1, 10.62], [10.46, 9.36, 2.89], [8.29, 10.52, 9.47], [2.07, 2.09, 5.74]], "W": [[9.58, 0.86, 0.97], [8.38, 6.65, 3.76], [8.06, 7.04, 8.98], [3.65, 2.88, 0.65]]}}, "density": {"method": "The volume that VASP's r²SCAN+rVV10 gave after the learned potential's quench.", "known_error": "It was 4% from the measured density (root mean square) in 45 oxide glasses and dense films.", "g_per_cm3": 6.83}, "thermal_conductivity": {"method": "Calculated by the harmonic theory of Allen and Feldman, in r²SCAN+rVV10 without spin, by our plane-wave PAW DFT code. That relaxed the cell's atoms again at its volume, to 0.003 eV/Å, and found its force constants by perturbation theory, at 500 eV and Γ. They were interpolated to 4×4×4 wavevectors, with the long-ranged forces of the Born charges. A mode's diffusivity sums its couplings to the others by the heat flux, and we gave that sum's delta function a Gaussian's standard deviation of 1.1 meV, which is four spacings of the lower half of the modes. The modes have Bose–Einstein statistics, and the structure is frozen at every temperature. Anharmonicity, the long free paths of sound waves, any electrons' heat and a film's interfaces are left out.", "known_error": "It usually reads low, and it failed its check on films. For about 55 bulk oxide glasses at room temperature, it gave a median 0.8 of the measured value, and 0.65 to 1.1 for eight in ten. About a quarter of those were measured as diffusivities, which we multiplied by our own heat capacities. For 19 oxide and nitride films the median was 0.8 too, but that range was 0.5 to 1.6, and it predicted the changes between one laboratory's films no better than assuming none. In–Zn and In–Ga–Zn oxides read 0.45 to 0.75, and no oxide of Hf or Zr could be checked. Other temperatures are nearly unchecked, and the cold values can be much lower still, as Si₃N₄'s was at 100 K.", "at_300_k_w_per_m_k": 0.595, "along_x_y_and_z_at_300_k_w_per_m_k": [0.544, 0.69, 0.551], "by_temperature_w_per_m_k": {"100 K": 0.327, "150 K": 0.43, "200 K": 0.503, "250 K": 0.556, "300 K": 0.595, "400 K": 0.647, "500 K": 0.679, "600 K": 0.699}}, "dielectric_response": {"method": "Perturbation theory in r²SCAN+rVV10 by our DFT code, on a shifted 2×2×2 mesh, with the ions' part from the harmonic modes at Γ. One soft mode can dominate that part in a cell.", "known_error": "These weren't themselves checked against measurements. In 356 oxide cells both constants were a median 2% above those of a method in VASP, whose static constant erred by about 25% against measured oxides. That one was 1.6 to 1.8 times too high for five of nine films with much La or Zr, and only 0.4 to 0.6 of the four highest measured constants, those of Nb₂O₅, SrTa₂O₆, LaLuO₃ and a bismuth borate.", "electronic_dielectric_constant": 4.12, "static_dielectric_constant": 23.2, "mean_born_charges_e": {"O": -2.51, "Ta": 6.32, "W": 7.34}}, "run_times": ["r²SCAN+rVV10 relaxation, perturbation theory with a field and Allen–Feldman sums in our DFT code (100 atoms): 450 s on 16 vCPUs (AMD EPYC)."]}